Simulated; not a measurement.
{"formula": "CoNb2O6", "space_group": "Pbcn", "property": "the electronic and static permittivities, Born charges and optical vibrations at Γ", "method": {"name": "the dielectric response, starting from the crystal as relaxed in revPBE+D3", "program": "our DFT code", "run_in": "revPBE+D3", "as_run": ["Our DFT code calculated the response to a field and the vibrations at Γ by perturbation theory in revPBE+D3, for the relaxed crystal, in its magnetic order."], "by_quantity": ["birefringence: revPBE+D3, of the electrons alone, at long wavelengths; in size", "refractive index: revPBE+D3, of the electrons alone, at long wavelengths"], "in_general": "Perturbation theory gives the electronic permittivity and, except in most magnets, the Born charges. Where it can't take the ground state's functional, another stands in. Harmonic vibrations give the ions' part. Against measurements, r²SCAN's electronic permittivity was typically 5% off (HSE06's 2%), at worst 31% high or 66% low, and the top frequency 3%. Across 120 crystals, r²SCAN's static permittivity was typically 4% off below 20, and 21% above. Our DFT code gives the electrons' response and force constants. A repeat uses VASP. Our own scripts take slopes where runs give only forces or Berry phases, impose symmetry and sum rules, find the modes, and apply Gonze and Lee's formulas.", "caveats": ["In our tests r²SCAN's ε∞ was 7% above measurement in GaAs, but 29% in Cu₂O, whose band edge has d states."]}, "notes": ["Our DFT code calculated the response to a field and the vibrations at Γ by perturbation theory in revPBE+D3, for the relaxed crystal, in its magnetic order."], "caution": "Some of these results are doubtful; see the notes after them.", "structure": {"cell": {"a": 14.108, "b": 5.745, "c": 5.036}, "sites": [["Co", "4c", 0, 0.1545, 0.25], ["Nb", "8d", 0.1595, 0.3187, 0.7424], ["O", "8d", 0.0788, 0.1184, 0.9091], ["O", "8d", 0.0942, 0.3931, 0.4182], ["O", "8d", 0.245, 0.3778, 0.0716]], "relaxed_in": "revPBE+D3", "starting_structure": "a measured one from the Crystallography Open Database"}, "values": {"electronic_permittivity": 7.49, "static_permittivity": 29.4, "refractive_index": 2.736, "birefringence": 0.218, "lowest_optical_vibration_at_Γ_in_cm⁻¹": 71, "highest_vibration_at_Γ_without_the_longitudinal_shift_in_cm⁻¹": 813, "highest_vibration_at_Γ_with_the_longitudinal_shift_in_cm⁻¹": 813}, "notes_on_the_results": {"notes": ["Electronic permittivity ε∞, with the ions held: 7.44 along a, 6.91 along b and 8.11 along c, with a mean of 7.49. Well below the gap and above the vibrations, the mean gives a refractive index of 2.736, and the birefringence is 0.218. In revPBE+D3, whose gaps are usually too narrow, the least direct gap is only 0.46 eV, so the index and the figures that follow from it may be too large. In our tests r²SCAN's ε∞ was 7% above measurement in GaAs, but 29% in Cu₂O, whose band edge has d states.", "Born charges in e, as means over directions: Co +2.51 (principal values +2.24, +2.24 and +3.07), Nb +6.53 (principal values +5.62, +6.49 and +7.48), O1 −2.22 (principal values −4.23, −1.36 and −1.06), O2 −2.63 (principal values −4.24, −2.61 and −1.05), O3 −2.94 (principal values −5.21, −2.59 and −1.02).", "Static permittivity, with the ions free and the cell held: 24.0 along a, 24.7 along b and 39.4 along c, with a mean of 29.4. Of the 21.9 that the ions add to the mean, 4.41 comes from the vibration at 211 cm⁻¹ (kinetic energy 75% O and 25% Nb), 2.95 from that at 240 cm⁻¹ (55% O, 31% Nb and 15% Co) and 2.53 from that at 224 cm⁻¹ (47% O, 38% Nb and 15% Co). The lowest vibration that adds 0.1 or more is at 121 cm⁻¹ (80% Nb and 16% Co), and adds 0.90. The polar vibrations' mean frequency, weighted by what each adds and taken over inverse squares, is 218 cm⁻¹.", "Optical vibrations at Γ, without the longitudinal shift, run from 71 to 813 cm⁻¹, and number 105. The lowest one's kinetic energy is 77% Nb and 22% O, and the highest one's 88% O and 12% Nb. With the field that a long polar wave brings, the polar vibrations reach 802 cm⁻¹ at most, so the highest frequency is still the 813 of one that isn't polar."], "on_the_method": {"caveats": ["In revPBE+D3, whose gaps are usually too narrow, the least direct gap is only 0.46 eV, so the index and the figures that follow from it may be too large.", "D3's coefficients change steeply with this crystal's size, which may have given it a false cell, energy, modulus or magnetic order."]}}, "run_times": {"this_calculation": ["Our DFT code, revPBE+D3 DFPT Γ-point phonons, permittivity and Born charges with their ground state (36 atoms, 100 k-points, 400-point k-mesh for the field's response in a reduced basis, spin-polarised): 88 min on 32 vCPUs (Intel Xeon)."]}}